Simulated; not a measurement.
{"formula": "Ba2Mn3O8", "space_group": "C2/m", "property": "magnetic ordering temperature, exchange couplings and magnons", "method": {"name": "r²SCAN+U (U = 1.7 eV on Mn) fit to collinear orders' energies, with a classical Monte Carlo", "program": "The DFT code and UppASD 6.0.2", "known_error": "On oxides and fluorides with a U it was mostly too low, and came within a quarter of the measured ordering temperature for 7 of 9 in our first test but only 1 of 11 in a second, where it gave 0.1 to 2 times the measured one, and it was far too high for a ferromagnetic iodide."}, "notes": ["The couplings are from the energies of collinear orders, with the relaxed crystal held. 25 runs were made, in cells of up to 26 atoms. The k-meshes have 30 to 60 points.", "The Curie–Weiss temperature is much rougher than an ordering temperature, and can have the wrong sign where couplings compete.", "A coupling's neighbours are the number of such pairs that an atom of its first site has, on average.", "With the same couplings, quantum spins S would have mean-field and Curie–Weiss temperatures (S + 1)/S times as large as these classical ones.", "With a U the couplings and magnons may still be too strong. Classical spins order too low, which can hide that in the temperature.", "An element's sites are numbered as they come in the structure.", "The remaining notes are on the crystal's structure and ground state.", "In our tests on oxides, the gap in r²SCAN with a U missed measured ones by 0.5 eV on average, and was about as often too wide as too narrow.", "r²SCAN+U can choose the wrong magnetic order, or give one to a crystal that really has none."], "caution": "Some of these results are doubtful; see the notes after them.", "structure": {"cell": {"a": 12.354, "b": 5.956, "c": 5.084, "beta": 109.05}, "sites": [["Ba", "4i", 0.2795, 0, 0.8229], ["Mn", "2a", 0, 0, 0], ["Mn", "4h", 0, 0.2563, 0.5], ["O", "4i", 0.0861, 0, 0.394], ["O", "4i", 0.4056, 0, 0.5196], ["O", "8j", 0.0851, 0.2185, 0.8796]], "relaxed_in": "r²SCAN+U (U = 1.7 eV on Mn)", "starting_structure": "a calculated one from the Open Quantum Materials Database"}, "values": {"neel_temperature_K": 19, "mean_field_temperature_K": 44, "curie_weiss_temperature_K": -16, "model_keeps_the_order": true, "magnon_bandwidth_meV": 11, "fastest_magnon_speed_km_per_s": 2.7, "mean_spins_with_what_they_induce_μB": {"Mn1": 3.0, "Mn2": 3.0}, "chief_couplings": [{"pair": "Mn2–Mn2", "distance_Å": 2.9, "neighbours": 1, "spins": "opposed", "J_meV": -1.48}, {"pair": "Mn2–Mn2", "distance_Å": 3.05, "neighbours": 1, "spins": "parallel", "J_meV": 3.85}, {"pair": "Mn2–Mn2", "distance_Å": 5.85, "neighbours": 2, "spins": "opposed", "J_meV": -0.07}, {"pair": "Mn2–Mn2", "distance_Å": 5.93, "neighbours": 2, "spins": "parallel", "J_meV": -0.39}, {"pair": "Mn2–Mn2", "distance_Å": 5.96, "neighbours": 2, "spins": "opposed", "J_meV": -0.74}, {"pair": "Mn1–Mn2", "distance_Å": 2.97, "neighbours": 4, "spins": "opposed", "J_meV": -2.16}, {"pair": "Mn1–Mn2", "distance_Å": 5.11, "neighbours": 4, "spins": "parallel", "J_meV": 0.37}, {"pair": "Mn1–Mn2", "distance_Å": 6.04, "neighbours": 4, "spins": "half opposed", "J_meV": 0.05}, {"pair": "Mn1–Mn1", "distance_Å": 5.08, "neighbours": 2, "spins": "parallel", "J_meV": 0.62}]}, "ground_state": {"method": "r²SCAN+U", "program": "dft", "energy_above_hull_meV_per_atom": 70, "magnetic_order": "antiferromagnetic"}, "notes_on_the_results": {"notes": ["They are fitted to E = −Σ J e·e over pairs of unit vectors, so a positive J favours parallel spins. There are 16 couplings, out to 7.2 Å, which take in those of longer bonds. Of the couplings, 7 are too small to tell from none, and taken as none. The fit has no separate term for one bond within that reach, at 7.24 Å, so its coupling is either missing or taken in by others. The fit misses the energies by 0.07 meV per spin, where those energies span 8.0 meV per spin.", "All of one atom's couplings add up to: Mn1 +11.4, Mn2 +11.2 meV. In such a sum each counts as positive where it favours this order. In the model, parallel spins lie 7.8 meV per spin above this order, with the structure held.", "This order isn't quite stable in the model, but cooling it in UppASD finds nothing that is lower by a thousandth of its energy.", "In one direction its order has next to no stiffness, since its layers or chains are hardly coupled or since couplings cancel, and a lone layer or chain of such spins never quite orders. So the Monte Carlo's figure is only an estimate: the temperature at which the order spreads across the finite sample that was simulated, or across one of its layers. Whether and where the real crystal orders would depend on its anisotropy and on quantum fluctuations, which are left out.", "The magnons are from linear spin-wave theory without anisotropy. The long waves' speed in the slowest direction couldn't be settled."]}, "run_times": {"this_property": ["r²SCAN+U single point, 23 runs (26 atoms, spin-polarised): from 10 s to 22 s (both of those: 30 k-points) on 16 vCPUs (AMD EPYC), summing to 5.3 min.", "r²SCAN+U single point, 2 runs (13 atoms, 60 k-points, spin-polarised): 16 to 17 s each on 4 vCPUs.", "UppASD, classical Heisenberg Monte Carlo temperature scan with the model's ground state and spin waves (6 spins and 42 couplings per cell, supercells of some thousands of spins): 30 s on 16 vCPUs (AMD EPYC).", "Together these used 95 vCPU-minutes."]}}